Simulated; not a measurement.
{"formula": "Ta4GaC3", "space_group": "P6_3/mmc", "property": "surface energy and work function", "of": {"face": "(1 0 -1 0)", "termination": "Ga (out of Ta2GaC2), with 2 Ta (out of Ta4C2) at 0.91 Å, 2 C (out of Ta2GaC2) at 1.81 Å, Ta2Ga (out of Ta2GaC2) at 2.72 Å, Ta2C2 (out of Ta4C2) at 3.62 Å, Ta2C2 (out of Ta2GaC2) at 4.53 Å and Ta2GaC2 at 5.43 Å beneath it as cut"}, "method": {"name": "r²SCAN on a slab", "program": "dft", "known_error": "In our r²SCAN tests, work functions were 0.2 eV too low on average and up to 0.7 (37 faces of 16 crystals), and five elements' mean surface energies within 21% of measurement; compounds' are untested."}, "notes": ["The surface stress is rough: in our test on one face of a metal, it went from 0.8 to 1.9 N/m with the mesh and the thickness.", "The cut isn't flat, but goes round some atoms.", "The cut breaks 37.5 Ta–Ta (3.05 to 3.23 Å), 16.1 Ta–C (2.17 to 2.25 Å), 5.4 Ga–Ga (3.14 Å) and 5.4 Ta–Ga (2.82 Å) bonds per nm², for the two new faces together.", "The slab is bare and stoichiometric. A learned potential (PET-OMat) chose its cut and starting positions, from which r²SCAN relaxed it, with its middle held. A reconstruction may have been missed, and no other thickness was tried.", "The values leave out spin–orbit coupling."], "structure": {"cell": {"a": 3.137, "c": 23.811}, "sites": [["Ta", "4e", 0, 0, 0.159], ["Ta", "4f", "1/3", "2/3", 0.0561], ["Ga", "2c", "1/3", "2/3", 0.25], ["C", "2a", 0, 0, 0], ["C", "4f", "1/3", "2/3", 0.6092]], "relaxed_in": "r²SCAN", "starting_structure": "a calculated one, made by putting other elements into a structure from the Materials Project or the Crystallography Open Database and relaxing it with the learned potential PET-OMat", "slab": {"atoms": 64, "thickness_A": 10.9, "surface_cell": {"a": 3.14, "b": 23.81, "gamma": 90.0}}}, "values": {"surface_energy_J_per_m2": 2.31, "work_function_eV": 3.74, "tensile_surface_stress_averaged_over_directions_N_per_m": 4.2, "outer_atoms_move_out_from_slab_middle_A": {"Ga": -0.16}}, "ground_state": {"method": "r²SCAN", "program": "dft", "energy_above_hull_meV_per_atom": 0, "magnetic_order": "none"}, "run_times": {"this_property": ["The learned potential PET-OMat, first guess at the structure, which DFT may not use (16 atoms): 15 s on 4 vCPUs (AMD EPYC).", "The learned potential PET-OMat, screening and relaxations of candidate slabs, 4 runs: from 29 s (at most 112 atoms, 1 face) to 2.2 min (at most 112 atoms, 12 faces) on 16 vCPUs, summing to 5.1 min.", "r²SCAN relaxation in a fixed cell, 3 runs (cell with vacuum): from 13 s (16 atoms, 144 k-points, 5 steps) to 3.9 min (64 atoms, 24 k-points, 7 steps) on 16 vCPUs (AMD EPYC), summing to 5.4 min.", "r²SCAN single point, 6 runs: from 9 s (16 atoms, 972 k-points) to 4.2 min (64 atoms, 54 k-points, cell with vacuum) on 16 vCPUs (AMD EPYC), summing to 7.1 min.", "Together these used 4.7 vCPU-hours.", "These runs were for 3 cuts of its faces together."]}}